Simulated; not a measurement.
{"formula": "V2Se3", "space_group": "C2/c", "property": "relaxed structure and formation energy", "method": {"name": "r²SCAN", "program": "dft", "known_error": "On magnetic metals in our tests, it missed measured formation enthalpies by 0.08 eV per atom and volumes by 2% on average. Its competing phases and elements may have used any of our builds. Put on one zero, their energies agreed within 0.13 meV per atom in nine of ten, but about one magnetic run in fifty ended in another state."}, "notes": ["A learned potential took the relaxation's first steps, and DFT finished it. No distortion of lower symmetry was looked for, except any that an order of spins or orbitals brings, so the crystal may be unstable against one.", "The hull is built from a list of measured and predicted phases of these elements, in the same method. Most of those were relaxed by a learned potential and then loosely by DFT, which in a few left the potential's cell as it was.", "In our tests the cohesive energies of 22 transition metals missed by 0.4 eV per atom on average, and a compound carries its elements' errors in proportion.", "A label such as V1 counts that element's sites, in the structure's order.", "The formation energy is relative to bcc V and trigonal Se.", "Without a U, r²SCAN can turn an insulating sulfide or selenide with moments into a metal, as r²SCAN did GaV₄S₈ in our tests, though most such metals had no gap in HSE06 either.", "r²SCAN can give a metal moments that are too large, or that the real one lacks, and can choose the wrong order.", "r²SCAN's large moments on V made several metals' volumes over 5% too large in our tests."], "caution": "Some of these results are doubtful; see the notes after them.", "values": {"formation_energy_eV_per_atom": -0.981, "energy_above_hull_meV_per_atom": 23, "cohesive_energy_eV_per_atom": 4.37, "band_gap_eV": 0.0, "states_at_fermi_level_per_eV_per_atom": 0.25, "unenhanced_sommerfeld_coefficient_mJ_per_K2_per_mol_of_atoms": 0.59, "density_g_per_cm3": 5.52, "volume_Å3_per_atom": 20.39, "magnetic_order": "ferromagnetic", "kind_of_order_is_decided_in_this_method": true, "net_moment_μB_per_formula_unit": 4.0, "dimensions_of_bonding": 3, "is_polar": false, "nearest_neighbours_Å": {"V–Se": 2.43}, "neighbours": {"V1": "6 Se (2 at 2.55, 2 at 2.56 and 2 at 2.59 Å) [VSe₆ octahedron, angles 85 to 95°]", "V2": "6 Se (2 at 2.51, 2 at 2.57 and 2 at 2.58 Å) and 2 V at 3.09 Å [VSe₆ octahedron, angles 86 to 97°]", "V3": "6 Se at 2.43 to 2.67 Å and 3 V (1 at 3.09, 1 at 3.36 and 1 at 3.39 Å) [VSe₆ octahedron, angles 82 to 98°]", "Se1": "4 V at 2.51 to 2.67 Å", "Se2": "4 V (1 at 2.52, 1 at 2.55 and 2 at 2.58 Å)", "Se3": "4 V at 2.43 to 2.60 Å"}, "lowest_mixture_of_other_formulas": [{"formula": "V5Se8", "space_group": "C2/m", "share_of_atoms": 0.65, "formation_energy_eV_per_atom": -0.98, "structure_is_from": "the Materials Project"}, {"formula": "V3Se4", "space_group": "C2/m", "share_of_atoms": 0.35, "formation_energy_eV_per_atom": -1.047, "structure_is_from": "the Materials Project"}], "energy_above_that_mixture_meV_per_atom": 23}, "structure": {"cell": {"a": 6.45, "b": 10.7, "c": 11.821, "beta": 91.57}, "sites": [["V", "4a", 0, 0, 0], ["V", "4e", 0, 0.3386, 0.25], ["V", "8f", 0.0145, 0.3165, 0.9898], ["Se", "8f", 0.1572, 0.4948, 0.3862], ["Se", "8f", 0.165, 0.1687, 0.3788], ["Se", "8f", 0.1725, 0.1612, 0.8688]], "relaxed_in": "r²SCAN", "before_relaxation": {"source": "a calculated one from the Open Quantum Materials Database", "space_group": "P-31c", "cell": {"a": 6.199, "c": 11.731}, "sites": [["V", "2b", 0, 0, 0], ["V", "2c", "1/3", "2/3", 0.25], ["V", "4f", "1/3", "2/3", 0.5007], ["Se", "12i", 0.0017, 0.3335, 0.6264]]}}, "notes_on_the_results": {"notes": ["The states at the Fermi level are averaged over about 0.1 eV. Its bands overlap so little that this average may be what gives it most of them, so they and the Sommerfeld coefficient are only rough.", "The crystal's relaxation began in space group P-31c with 20 atoms in the primitive cell, and didn't keep that symmetry.", "Through its 6 Se, V1 shares edges with 6 V, and corners with 6 V (V–Se–V 131 to 134°). Through its 6 Se, V2 shares faces with 2 V, and corners with 12 V (V–Se–V 127 to 134°). Through its 6 Se, V3 shares a face with 1 V, edges with 6 V, and corners with 3 V (V–Se–V 127 to 134°).", "Another structure of this formula, one built by analogy in space group P-1, lies 18 meV per atom below the crystal. That structure has a formation energy of −0.999 eV per atom and 20.3 Å³ per atom, and is listed with 20 atoms in its primitive cell. On its own mesh of k-points, that structure's gap is 0.1 eV in r²SCAN (a full calculation may find another magnetic order, and a gap that differs by about 1 eV).", "It has no gap, as the valence and conduction bands overlap, by at least 0.14 eV."]}, "run_times": {"relaxation_and_ground_state": ["The learned potential PET-OMat, first guess at the structure, which DFT may not use (20 atoms): 9 s on 4 vCPUs (AMD EPYC).", "r²SCAN single point, 2 runs (20 atoms): 26 s (108 k-points, light settings) and 43 s (32 k-points, spin-polarised) on 4 vCPUs (Intel Xeon).", "r²SCAN single point, 26 runs (spin-polarised): from 11 s (20 atoms, 108 k-points, light settings) to 7.6 min (80 atoms, 75 k-points) on 16 vCPUs, summing to 40 min.", "r²SCAN relaxation, 8 runs (spin-polarised): from 66 s (20 atoms, 144 k-points, 7 steps) to 20 min (80 atoms, 36 k-points, 15 steps) on 16 vCPUs (Intel Xeon), summing to 81 min.", "r²SCAN single point with band energies, 5 runs (20 atoms, 256 k-points, spin-polarised): from 74 s (bands at 26 k-points) to 2.0 min (bands at 145 k-points) on 16 vCPUs, summing to 7.9 min.", "Together these used 35 vCPU-hours."]}}